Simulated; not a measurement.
{"formula": "Ti6In2N", "space_group": "I4/mmm", "property": "relaxed structure and formation energy", "method": {"name": "r²SCAN", "program": "dft", "known_error": "On alloys and other crystals with few anions or none in our tests, it missed measured formation enthalpies by 0.05 eV per atom and volumes by 1.5% on average. Its competing phases and elements may have used any of our builds. Put on one zero, their energies agreed within 0.13 meV per atom in nine of ten, but about one magnetic run in fifty ended in another state."}, "notes": ["A learned potential took the relaxation's first steps, and DFT finished it. No distortion of lower symmetry was looked for, except any that an order of spins or orbitals brings, so the crystal may be unstable against one.", "The hull is built from a list of measured and predicted phases of these elements, in the same method. Most of those were relaxed by a learned potential and then loosely by DFT, which in a few left the potential's cell as it was.", "In our tests the cohesive energies of 22 transition metals missed by 0.4 eV per atom on average, and a compound carries its elements' errors in proportion.", "The states at the Fermi level are averaged over about 0.1 eV.", "A label such as Ti1 counts that element's sites, in the structure's order.", "The formation energy is relative to ω-Ti (lower in r²SCAN than its usual form), tetragonal In and N₂ molecules.", "r²SCAN can give a metal moments that are too large, or that the real one lacks, and can choose the wrong order."], "structure": {"cell": {"a": 6.122, "c": 7.752}, "sites": [["Ti", "4e", 0, 0, 0.2731], ["Ti", "8h", 0.2452, 0.2452, 0], ["In", "4d", 0, 0.5, 0.25], ["N", "2a", 0, 0, 0]], "relaxed_in": "r²SCAN", "before_relaxation": {"source": "a calculated one from the Alexandria database", "space_group": "Fm-3m", "cell": {"a": 8.375}, "sites": [["Ti", "24e", 0.2546, 0, 0], ["In", "8c", 0.25, 0.25, 0.25], ["N", "4a", 0, 0, 0]]}}, "values": {"formation_energy_eV_per_atom": -0.624, "energy_above_hull_meV_per_atom": 38, "cohesive_energy_eV_per_atom": 4.81, "band_gap_eV": 0.0, "states_at_fermi_level_per_eV_per_atom": 0.55, "unenhanced_sommerfeld_coefficient_mJ_per_K2_per_mol_of_atoms": 1.3, "density_g_per_cm3": 6.07, "volume_Å3_per_atom": 16.14, "magnetic_order": "ferromagnetic", "kind_of_order_is_decided_in_this_method": true, "net_moment_μB_per_formula_unit": 2.73, "dimensions_of_bonding": 3, "is_polar": false, "nearest_neighbours_Å": {"Ti–N": 2.12, "Ti–In": 2.91}, "neighbours": {"Ti1": "1 N at 2.12 Å, 8 Ti (4 at 2.82 and 4 at 3.00 Å) and 4 In at 3.07 Å", "Ti2": "1 N at 2.12 Å, 8 Ti (2 at 2.82, 4 at 3.00 and 2 at 3.12 Å) and 4 In at 2.91 Å", "In": "12 Ti (8 at 2.91 and 4 at 3.07 Å) [cuboctahedron]", "N": "6 Ti at 2.12 Å [NTi₆ octahedron]"}, "shortest_distances_of_other_pairs_Å": {"In–In": 3.88}, "lowest_mixture_of_other_formulas": [{"formula": "Ti3InN", "space_group": "Cmcm", "share_of_atoms": 0.556, "formation_energy_eV_per_atom": -1.004, "structure_is_from": "OQMD"}, {"formula": "Ti3In", "space_group": "I4/mmm", "share_of_atoms": 0.444, "formation_energy_eV_per_atom": -0.197, "structure_is_from": "the Materials Project"}], "energy_above_that_mixture_meV_per_atom": 22}, "notes_on_the_results": {"notes": ["The crystal's relaxation began in space group Fm-3m with 9 atoms in the primitive cell, and didn't keep that symmetry.", "The crystal lies 38 meV per atom above another structure of this formula, one built by analogy with a form of Ti₆In₂O, in space group P-3m1. That structure has a formation energy of −0.662 eV per atom and 16.3 Å³ per atom, and is listed with 9 atoms in its primitive cell. On its own mesh of k-points, that structure's gap is zero in r²SCAN (a full calculation may find another magnetic order)."]}, "run_times": {"relaxation_and_ground_state": ["The learned potential PET-MAD, first guess at the structure, which DFT may not use (9 atoms): 16 s on 4 vCPUs (AMD EPYC).", "r²SCAN single point, 17 runs: from 5 s (9 atoms, 4×4×4 k-mesh, spin-polarised) to 28 s (18 atoms, 108 k-points, spin-polarised, light settings) on 4 vCPUs (AMD EPYC), summing to 4.6 min.", "r²SCAN single point, 8 runs (18 atoms, spin-polarised): from 9 s (108 k-points, light settings) to 49 s (432 k-points) on 16 vCPUs (AMD EPYC), summing to 3.0 min.", "r²SCAN relaxation, 9 runs (spin-polarised): from 10 s (9 atoms, 7×7×7 k-mesh, 5 steps) to 56 s (18 atoms, 150 k-points, 10 steps) on 16 vCPUs (AMD EPYC), summing to 4.4 min.", "r²SCAN relaxation (9 atoms, 7×7×7 k-mesh, 6 steps): 10 s on 4 vCPUs (AMD EPYC).", "r²SCAN single point (18 atoms, 108 k-points, spin-polarised, light settings): 1.7 min on 16 vCPUs (AMD EPYC).", "r²SCAN single point with band energies (9 atoms, 576 k-points, bands at 150 k-points, spin-polarised): 16 s on 16 vCPUs (AMD EPYC).", "Together these used 2.8 vCPU-hours."]}}